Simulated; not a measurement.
{"formula": "La3Al2Ge4", "space_group": "C2/m", "property": "orbital make-up of the electronic states", "method": {"name": "r²SCAN, with Löwdin's projections of the states", "program": "our DFT code", "known_error": "In our tests on 61 crystals, our DFT code and VASP agreed within 0.05 eV on a centre and 1 point on a share nine times in ten, but another choice of orbitals often changes a share by 10 to 60% of itself, and typically moves a centre by 0.1 eV, or by 0.3 for an early metal's d and 0.7 for a metal's p."}, "notes": ["Our DFT code projects the states on free atoms' orbitals, made orthogonal by Löwdin's method, and our own script averages over energy, so counts and shares are approximate.", "A shell's centre is the mean energy of the middle 80% of its filled states, over all its element's atoms, and its marks are the means around their 10% and 90% points. Its count includes its share of the bonds, so a formally empty shell has one too.", "Energies are from the Fermi level, and states are counted down to −12 eV, or −17 for La 5d, Al 3p, Ge 4s and Ge 4p. A shell may have gaps between its marks, so its centre is a mean and needn't be a level. Weight in a distant band can pull a mark far out, and the centre too.", "Densities of states are of both spins, and are converged to about 5%, except beside narrow peaks and in dips. Those at the Fermi level are averaged over about 0.1 eV, so beside a steep edge they take in its tail.", "The rest of the states lies in shells that aren't named, such as most elements' outer s, or in no orbital, as between the atoms. Most metals' empty p shells aren't projected on, so their neighbours' counts and shares take in part of that weight.", "The d shell of La is wide enough to take in part of the neighbours' states, so its weight in the filled states and at the Fermi level can be too high.", "The f shell of La is empty in the free atom, so its count is mixed in from other states, and its weight in the filled states and at the Fermi level depends much on the projection."], "values": {"filled_shells": {"La 5d": {"electrons_per_atom": 2.2, "centre_eV": -2.43, "lower_mark_eV": -7.7, "upper_mark_eV": -0.4}, "La 4f": {"electrons_per_atom": 0.2, "centre_eV": -1.82, "lower_mark_eV": -5.4, "upper_mark_eV": -0.2}, "Al 3p": {"electrons_per_atom": 1.9, "centre_eV": -4.2, "lower_mark_eV": -9.5, "upper_mark_eV": -1.2}, "Ge 4s": {"electrons_per_atom": 1.3, "centre_eV": -8.93, "lower_mark_eV": -10.6, "upper_mark_eV": -4.3}, "Ge 4p": {"electrons_per_atom": 2.8, "centre_eV": -3.04, "lower_mark_eV": -6.1, "upper_mark_eV": -1.2}}, "states_at_the_fermi_level_per_eV_per_atom": 0.45, "mean_states_per_eV_per_atom_in_ranges_from_the_fermi_level": {"−1.5 to 0 eV": 0.36, "−0.3 to 0 eV": 0.38, "0 to 0.3 eV": 0.55, "0 to 1.5 eV": 0.72}, "shares_at_the_fermi_level_percent": {"La 5d": 43, "Ge 4p": 21, "Al 3p": 11, "La 4f": 9, "Ge 4s": 7, "the rest": 9}, "states_at_the_fermi_level_per_eV_per_atom_of_its_element": {"La 5d": 0.58, "La 4f": 0.12, "Al 3p": 0.23, "Ge 4s": 0.073, "Ge 4p": 0.21}}, "structure": {"cell": {"a": 11.778, "b": 4.26, "c": 9.017, "beta": 111.79}, "sites": [["La", "2a", 0, 0, 0], ["La", "4i", 0.3832, 0, 0.3096], ["Al", "4i", 0.317, 0, 0.6691], ["Ge", "4i", 0.1017, 0, 0.4008], ["Ge", "4i", 0.2829, 0, 0.9404]], "relaxed_in": "r²SCAN", "starting_structure": "a calculated one from the Alexandria database"}, "ground_state": {"method": "r²SCAN", "program": "our DFT code", "energy_above_hull_meV_per_atom": 72, "magnetic_order": "none"}, "notes_on_the_results": {"notes": ["Within 1.5 eV of the Fermi level the density of states, per eV and atom and averaged over about 0.1 eV, is highest (1.22) at the upper end of that range. Within 1.5 eV of the Fermi level it is lowest (0.26) at −0.85 eV.", "The remaining notes are on the crystal's structure and ground state.", "Another structure of this formula, one from Alexandria in space group C2/m too but with its atoms arranged differently, lies 15 meV per atom below the crystal."]}, "run_times": {"this_property": ["Our DFT code, r²SCAN single point with density of states (9 atoms, 9×9×9 k-mesh, 17×17×17 k-mesh for the density of states): 1.7 min on 16 vCPUs (AMD EPYC)."]}}